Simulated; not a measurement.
{"molecule": "CrO2H(OiPr)", "what": "The cross section and rate for the ionisation of hydrido(isopropoxo)dioxochromium by electrons, with its polarisability, in the gas", "formula": "C3H8CrO3", "ligands": {"OiPr": "isopropoxo"}, "about": "Each species is calculated as one molecule in vacuum, in its lowest form found. Molecules are chosen to fill series, and some have never been made.", "series": ["The ions of CrO2HX, in the gas"], "method": {"structure": "The lowest form found of the neutral, a singlet, from starts that the learned potential OrbMol-v2 proposed. It was relaxed in ωB97X-D3(BJ), in PySCF.", "cross_section": "The binary-encounter-Bethe (BEB) model of Kim and Rudd (Phys. Rev. A 50, 3954), a formula with no fitted constant, on the binding and kinetic energies of Hartree–Fock orbitals from PySCF 2.15.1. Those are in def2-TZVP. The level with the largest share (92%) of the orbital that ωB97X-D3(BJ)'s ion lacks is moved to ωB97M-V's vertical ionisation energy, as is any that lies above that, and the others keep Hartree–Fock's energies, which are often too deep. The rates depend strongly on those levels, so they're rougher than the peak. It's the total over all the ions that a collision gives, but leaves out excitation followed by autoionisation. Orbitals of like energies are listed together. Atoms beyond Ne have that basis uncontracted, and SBKJC core potentials, after Huo and Kim (Chem. Phys. Lett. 319, 576). Ionisation from those cores is left out.", "on_G₀W₀'s_levels": "The same sum, on ωB97X-D3(BJ)'s orbitals in that basis, with their binding energies from PySCF's G₀W₀ (density-fitted, by analytic continuation), and with no level moved. Each estimates a band of the photoelectron spectrum, without spin–orbit coupling, though beyond about 20 eV a real band often breaks up into satellites. Levels that DFT puts deeper than 40 eV only keep DFT's energies, and are marked so. A level's make-up is Löwdin's, in the free atoms' orbitals.", "dipole_and_polarisability": "ωB97M-V without its VV10 term, in PySCF, with all electrons in x2c-TZVPPall and diffuse functions. The polarisability is the electronic part alone, from the dipole in small static fields."}, "checks_against_measurements": ["On 1 measured peak cross section of a transition metal's compound, BEB on Hartree–Fock's levels is off by 0.30 Å² (2.0%), but that is too few to judge. BEB on G₀W₀'s levels is off by 9.7%.", "The rates, and the cross sections away from the peak, aren't checked.", "On 23 measured first photoelectron bands of transition metals' compounds (mostly closed shells), G₀W₀ is off by a mean of 0.25 eV (2.6%) and at most 0.7 eV, which passes the limit of 5% that was set beforehand. Their deeper levels aren't checked.", "On 16 measured polarisabilities (of hydrides, halides, three metallocenes and OsO4), ωB97M-V is off by a mean of 0.31 Å³ (3.6%), which passes the limit of 6% that was set beforehand, as do its trends. It had no case like this one, so this counts as unchecked."], "doubts": ["Some of these results are doubtful; see the notes after them."], "vertical_ionisation_energy_eV": {"ωB97M-V": 11.16, "PBE0-D3(BJ)": 10.84, "r²SCAN-D4": 10.56, "B2GP-PLYP-D3(BJ)": 14.31, "CCSD(T)": 11.48}, "Hartree–Fock_orbitals_[binding_eV,kinetic_eV,electrons]": [[12.9, 51.0, 4, "moved to the ionisation energy"], [13.7, 63.2, 2], [14.0, 45.0, 2], [14.4, 46.4, 4], [14.7, 46.7, 2], [15.3, 47.3, 4], [15.5, 50.6, 2], [16.1, 56.2, 2], [16.9, 73.5, 2], [17.3, 57.7, 2], [17.4, 71.2, 2], [18.1, 52.3, 2], [18.9, 42.4, 2], [22.5, 43.3, 2], [26.1, 35.2, 2], [28.9, 41.6, 2], [34.8, 86.4, 4], [37.2, 71.8, 2], [67.9, 84.9, 6], [103.4, 46.8, 2], [306.5, 435.9, 6], [561.0, 794.6, 6]], "BEB_cross_section_Å²": {"12 eV": 0.126, "15 eV": 0.759, "20 eV": 3.41, "30 eV": 8.05, "50 eV": 12.6, "70 eV": 14.1, "100 eV": 14.4, "200 eV": 12.3, "500 eV": 7.62, "1000 eV": 4.73}, "its_peak": {"eV": 92, "Å²": 14.4}, "BEB_rate_coefficient_for_Maxwellian_electrons_m³_per_s": {"kT = 2 eV": {"value": 1.3e-16, "with_the_methods'_highest_and_lowest_ionisation_energies": [5.3e-17, 1.6e-16]}, "kT = 3 eV": {"value": 1.4e-15, "with_the_methods'_highest_and_lowest_ionisation_energies": [8.4e-16, 1.6e-15]}, "kT = 5 eV": {"value": 1.2e-14, "with_the_methods'_highest_and_lowest_ionisation_energies": [9e-15, 1.3e-14]}, "kT = 10 eV": {"value": 7.8e-14, "with_the_methods'_highest_and_lowest_ionisation_energies": [6.6e-14, 8.1e-14]}}, "on_G₀W₀'s_levels": {"G₀W₀_levels_[binding_eV,kinetic_eV,electrons,make-up]": [[11.4, 61.9, 2, "75% O 2p"], [11.6, 57.6, 2, "62% O 2p, 26% C 2p"], [11.9, 60.8, 2, "78% O 2p"], [12.4, 43.0, 2, "41% O 2p, 41% H 1s"], [13.2, 53.4, 2, "35% O 2p, 26% C 2p"], [13.4, 42.3, 2, "44% C 2p, 26% O 2p"], [13.5, 50.3, 2, "40% O 2p, 26% C 2p"], [13.6, 66.4, 2, "36% O 2p, 25% Cr 3d"], [14.2, 45.2, 2, "42% C 2p, 25% H 1s"], [14.3, 58.0, 4, "32% O 2p, 27% C 2p"], [14.5, 85.6, 2, "52% O 2p, 29% Cr 3d"], [14.9, 73.5, 2, "49% O 2p, 28% Cr 3d"], [15.6, 45.3, 2, "42% C 2p, 32% O 2p"], [16.4, 45.5, 2, "48% C 2p, 22% O 2p"], [17.1, 41.4, 2, "43% C 2p, 28% O 2p"], [20.2, 45.3, 2, "25% C 2s, 24% H 1s"], [23.2, 36.1, 2, "48% C 2s, 32% H 1s"], [25.2, 43.6, 2, "52% C 2s, 21% H 1s"], [28.7, 88.2, 4, "84% O 2s"], [31.3, 71.7, 2, "65% O 2s"], [57.3, 83.4, 6, "97% Cr 3p", "DFT's"], [87.3, 45.9, 2, "96% Cr 3s", "DFT's"], [280.6, 435.5, 6, "99% C 1s", "DFT's"], [524.3, 793.8, 6, "100% O 1s", "DFT's"]], "BEB_cross_section_Å²": {"12 eV": 0.0673, "15 eV": 1.23, "20 eV": 4.61, "30 eV": 9.82, "50 eV": 14.7, "70 eV": 16.2, "100 eV": 16.4, "200 eV": 13.9, "500 eV": 8.56, "1000 eV": 5.3}, "its_peak": {"eV": 88, "Å²": 16.5}, "BEB_rate_coefficient_for_Maxwellian_electrons_m³_per_s": {"kT = 2 eV": 1.7e-16, "kT = 3 eV": 1.9e-15, "kT = 5 eV": 1.6e-14, "kT = 10 eV": 9.6e-14}, "agreement": "Its first level, at 11.38 eV, is 2% above ωB97M-V's vertical ionisation energy. Its peak is 15% above that on Hartree–Fock's levels, and its rate at kT = 3 eV is 36% above theirs."}, "in_ωB97M-V": {"dipole_moment_D": 3.89, "mean_polarisability_Å³": 12.2}, "atoms_in_ωB97X-D3(BJ)_Å": "Cr 0.000 0.000 0.000; O 0.408 -1.117 -0.986; O 1.038 0.232 1.123; H -1.142 -0.686 0.799; C 0.691 3.343 -0.449; C -0.704 2.759 -0.280; C -1.235 2.857 1.142; O -0.694 1.383 -0.717; H 1.040 3.222 -1.485; H 1.401 2.842 0.228; H 0.680 4.417 -0.207; H -1.401 3.258 -0.974; H -2.224 2.383 1.221; H -1.333 3.914 1.435; H -0.546 2.365 1.847", "notes_on_the_results": {"doubts": ["The double hybrid lies 3.15 eV outside the other functionals' range for the vertical ionisation energy. Either side may be wrong, as where one determinant describes a species badly.", "In the reference determinant of CCSD(T), CrO2H(OiPr)⁺ at the neutral's structure is a mixture of spins (⟨S²⟩ is 1.20, against 0.75 for a pure doublet), which makes CCSD(T) and B2GP-PLYP-D3(BJ) less sure.", "In B2GP-PLYP-D3(BJ), CrO2H(OiPr)⁺ at the neutral's structure slid away from the electronic state that it started in."]}, "run_times": ["ωB97X-D3(BJ) relaxations of a neutral species, with its vibrations, and its single points in four functionals and with spin–orbit coupling, and its ions at that structure, its Hartree–Fock orbitals and its dipole in small fields, in PySCF (15 atoms): 875 s on 8 vCPUs (Intel Xeon).", "ωB97X-D3(BJ) single points of a neutral and its cation, with the neutral's Hartree–Fock orbitals and G0W0 levels, in PySCF (15 atoms): 127 s on 8 vCPUs (AMD EPYC)."]}